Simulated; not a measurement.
{"formula": "CaGe2NbO7", "space_group": "C2", "property": "band gap", "method": {"name": "HSE06, without phonons or spin–orbit coupling", "program": "dft", "known_error": "In our one test on a magnet of a 4d or 5d metal HSE06's gap was about 2 eV wider than the measured one, and in 44 magnetic insulators of 3d metals it missed by 0.7 eV on average."}, "notes": ["The least direct gap is taken within one spin.", "HSE06's band edges were sought on its k-mesh, at points where the ground state's bands lie at or near their edges, and where its own levels pointed to a narrower gap. So a place that symmetry doesn't fix is usually taken from those bands, and is only rough.", "An atomic sphere holds only a third to three quarters of a 4d or 5d ion's spin.", "Coordinates of k are in the reciprocal axes of the conventional cell.", "The remaining notes are on the crystal's structure and ground state.", "r²SCAN can choose the wrong magnetic order, or give one to a crystal that really has none."], "values": {"band_gap_eV": 2.17, "gap_type": "indirect", "valence_top_at": "zone-boundary point k = (0, 1, 0.5)", "conduction_bottom_at": "near k = (0.33, 0.52, 0.09)", "least_direct_gap_eV": 2.21, "least_direct_gap_at": "near k = (0.32, 0.45, 0.14)", "sizes_of_the_largest_moments_within_atomic_spheres_μB": {"Nb": 0.48}}, "structure": {"cell": {"a": 6.924, "b": 8.741, "c": 4.84, "beta": 100.25}, "sites": [["Ca", "2a", 0, 0, 0], ["Ge", "4c", 0.2214, 0.2833, 0.4213], ["Nb", "2a", 0, 0.6082, 0], ["O", "2b", 0, 0.2068, 0.5], ["O", "4c", 0.1113, 0.7926, 0.2665], ["O", "4c", 0.1919, 0.4535, 0.2333], ["O", "4c", 0.2234, 0.6332, 0.7972]], "relaxed_in": "r²SCAN", "starting_structure": "a calculated one from the Alexandria database"}, "ground_state": {"method": "r²SCAN", "program": "dft", "energy_above_hull_meV_per_atom": 105, "band_gap_eV": 0.83, "magnetic_order": "ferromagnetic"}, "notes_on_the_results": {"notes": ["Both edges belong to the majority spin."]}, "run_times": {"this_property": ["HSE06 single point with band energies (11 atoms, 54 k-points, bands at 8 k-points, spin-polarised): 56 s on 16 vCPUs (AMD EPYC)."]}}